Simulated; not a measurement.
{"formula": "MgPd6Au8", "space_group": "R-3", "property": "electric field gradients and quadrupole couplings", "method": {"name": "r²SCAN", "program": "our DFT code", "known_error": "These runs use's own PAW data, which differ from the ground state's."}, "notes": ["The gradients are for atoms at rest. Vzz is the tensor's principal value of largest size. A coupling is the size of eQVzz/h, for the isotope's tabulated quadrupole moment Q (Stone, IAEA, INDC(NDS)-0833, 2021). A site's number counts its element's sites in the structure's order.", "Spin–orbit coupling is left out, which can move the gradients at and beside Au. In our tests it moved some heavy elements' by next to nothing, and Bi's in Bi₂Se₃ by over half."], "caution": "Some of these results are doubtful; see the notes after them.", "values": {"sites": {"Mg": {"Vzz_1e21_V_per_m2": 0.56, "asymmetry": 0.0, "isotope": "25Mg", "quadrupole_coupling_size_MHz": 2.7, "highest_NQR_line_MHz": 0.809}, "Pd": {"Vzz_1e21_V_per_m2": 1.84, "asymmetry": 0.49, "isotope": "105Pd", "quadrupole_coupling_size_MHz": 29.4, "highest_NQR_line_MHz": 8.46}, "Au1": {"Vzz_1e21_V_per_m2": 2.22, "asymmetry": 0.0, "Vzz_axis": "along c (towards a neighbouring Au)", "isotope": "197Au", "quadrupole_coupling_size_MHz": 29.4, "highest_NQR_line_MHz": 14.7}, "Au2": {"Vzz_1e21_V_per_m2": -6.39, "asymmetry": 0.13, "Vzz_axis": "towards a neighbouring Au", "isotope": "197Au", "quadrupole_coupling_size_MHz": 84.6, "highest_NQR_line_MHz": 42.4}}}, "structure": {"cell": {"a": 7.128, "c": 17.1}, "sites": [["Mg", "3a", 0, 0, 0], ["Pd", "18f", 0.0196, 0.2582, 0.7063], ["Au", "6c", 0, 0, 0.4164], ["Au", "18f", 0.0488, 0.7949, 0.1326]], "relaxed_in": "r²SCAN", "starting_structure": "a calculated one from the Alexandria database"}, "ground_state": {"method": "r²SCAN", "program": "our DFT code", "energy_above_hull_meV_per_atom": 92, "magnetic_order": "none"}, "notes_on_the_results": {"notes": ["By Löwdin's projections in our DFT code, Au1's d orbitals hold 9.75 electrons, and dxy + dx²−y² − (dxz + dyz)/2 − dz² is 0.00, with z along the axis of Vzz; Au2's d orbitals hold 9.76 electrons, and dxy + dx²−y² − (dxz + dyz)/2 − dz² is +0.01, with z along the axis of Vzz. These counts move charge from anions to cations, so they compare only between sites with like neighbours, and to about 0.03 electron. A positive imbalance makes Vzz more positive, but uneven p orbitals, which aren't counted, often outweigh it.", "The gradient at Pd is what is left of large parts that cancel. In our repeats of gradients over 0.3 × 10²¹ V/m² that passed our other checks, our DFT code's and VASP's sizes differed by over a quarter at 3 of 36 sites of Pd.", "The gradient at Au1 and Au2 is less sure than the known error says. Those of linear gold(I) were 11 to 38% too small, and those of square-planar gold(III) up to 1.9 mm/s off, most of all where the measured one is near zero.", "At Mg and Pd, a coarser mesh of k-points may change the gradient by up to a quarter, or by 0.04 × 10²¹ V/m² where it is small."]}, "run_times": {"this_property": ["Our DFT code, r²SCAN single point with electric field gradients (15 atoms, 9×9×9 k-mesh): 57 s on 16 vCPUs (Intel Xeon).", "Our DFT code, r²SCAN single point with electric field gradients on a coarser k-mesh as a check (15 atoms, 7×7×7 k-mesh): 67 s on 4 vCPUs (Intel Xeon).", "Our DFT code, r²SCAN single point (15 atoms, 7×7×7 k-mesh): 27 s on 16 vCPUs (Intel Xeon).", "Together these used 27 vCPU-minutes."]}}